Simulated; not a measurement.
{"material": "amorphous La₄₈Hf₂₅Al₁₇Mg₁₀ oxynitride with 29% N", "family": "amorphous high-κ oxides", "design": {"base": "La", "second": "Al", "second_percent": 17, "third": "Hf", "third_percent": 25, "fourth": "Mg", "fourth_percent": 10, "nitrogen": 29}, "nominal_atomic_percent": {"Al": 7.16, "Hf": 10.52, "La": 20.21, "Mg": 4.21, "N": 16.79, "O": 41.11}, "method": "One cell of this glass, which learned potentials quenched from the melt and DFT then relaxed. One cell's values scatter about the glass's. Springs kept the hot anions from pairing. So fast a quench leaves more disorder than a real glass has, and the composition may really crystallise or unmix. VASP then calculated the cells in r²SCAN+rVV10 at one k-point, without spin. A cell counts as relaxed if no force is over 0.15 eV/Å. A learned potential proposes how the ions follow a strain or a field, and directions in which it slides are pinned. That can leave one cell's modulus a fifth too high. The moduli are Voigt's averages, an upper bound. Neighbours are counted within 1.32 times the cation's usual distance to its three nearest anions, and their means are over the cations. The mean bond length averages each kind of bond's median. The formation energy is from the elements' crystals and molecules, whose runs had their own cutoff and k-meshes, with no correction. The electrons' responses are plain r²SCAN's. The spectrum is of independent electrons on a finer mesh, with the empty bands raised by HSE06's shift. Tauc's line is fitted where α is 30,000 to 200,000 per cm, and no gap is given where it ends well below the cells' lowest transitions. The index is at 633 nm, from ε∞ in a finite field, with that spectrum's dispersion.", "check_against_measurements": {"summary": "Against measurements on dense films and bulk glasses of oxides and oxynitrides, this method's mean error, and its root-mean-square error in a change, were: density 1% low and 5% (45 cases); Young's modulus 18% low and 21% (29 cases); index 1% high and 3% (34 cases); dielectric constant κ 3% low and 37% (76 cases); Tauc gap 13% low and 23% (31 cases, and 1 with no value). Over amorphous materials of all sorts, they were 1% high and 2% for 50 bond lengths, and 1% high and 13% for 53 coordination numbers. No formation energy or thermal conductivity was compared.", "properties": {"density": {"bar": "met", "least_change_taken_as_resolved": "12%"}, "Young's modulus": {"bar": "missed, with an error in a change of 21% (23% among films), against a bar of 11% and 64% for predicting no change", "least_change_taken_as_resolved": "26%"}, "refractive index": {"bar": "missed, with an error in a change of 4.1% among films, against a bar of 3.5% and 19% for predicting no change", "least_change_taken_as_resolved": "7%"}, "dielectric constant κ": {"bar": "missed, with an error in a change of 37% (45% among films), against a bar of 15% and 90% for predicting no change", "least_change_taken_as_resolved": "57%"}, "Tauc gap": {"bar": "missed, with an error in a change of 23%, against a bar of 9% and 39% for predicting no change", "least_change_taken_as_resolved": "26%"}, "mean bond length": {"bar": "missed, with an error in a change of 2.7% among films, against a bar of 2% and 22% for predicting no change", "least_change_taken_as_resolved": "4%"}, "mean coordination number": {"bar": "missed, with an error in a change of 13% (15% among films), against a bar of 10% and 69% for predicting no change", "least_change_taken_as_resolved": "17%"}}}, "known_limit": "In the comparison with measurements, five of nine films with much La or Zr had a calculated κ of 1.6 to 1.8 times the measured one, though two of LaLuO₃ had a third too little. So a rise in κ that comes from adding either may not be real.", "atoms_in_the_cell": {"Al": 7, "Hf": 11, "La": 20, "Mg": 4, "N": 17, "O": 41}, "density_g_per_cm3": 6.61, "youngs_modulus_gpa": 104.098, "mean_coordination": 5.81, "mean_bond_length_angstrom": 2.291, "formation_energy_ev_per_atom": -2.928, "bulk_modulus_gpa": 94.738, "shear_modulus_gpa": 39.525, "failures": [], "structure_from_the_learned_potential": {"cubic_cell_side_angstrom": 11.434, "positions_angstrom": {"Al": [[9.994, 6.075, 2.4], [6.055, 8.704, 10.076], [8.816, 9.296, 0.867], [6.245, 10.085, 1.218], [7.131, 2.936, 8.327], [7.874, 5.741, 8.716], [1.543, 2.412, 10.115]], "Hf": [[9.105, 0.498, 2.199], [4.337, 1.834, 1.225], [2.075, 9.555, 6.86], [2.724, 7.33, 9.822], [3.142, 2.92, 3.779], [5.97, 9.433, 6.845], [7.047, 7.652, 2.667], [8.335, 6.788, 11.197], [8.47, 9.08, 8.874], [7.83, 9.913, 4.462], [0.426, 9.937, 4.482]], "La": [[0.176, 10.375, 9.387], [1.635, 1.434, 6.607], [7.16, 3.798, 1.843], [4.178, 7.571, 4.776], [3.753, 10.854, 10.0], [0.258, 8.409, 0.834], [7.085, 5.491, 5.53], [4.414, 5.449, 1.802], [4.125, 11.099, 4.305], [1.096, 0.432, 1.269], [9.95, 3.749, 7.758], [2.124, 5.021, 7.074], [10.071, 7.522, 6.004], [10.37, 3.157, 4.076], [7.298, 0.551, 10.289], [6.561, 2.007, 5.014], [4.421, 3.671, 9.567], [10.061, 3.138, 11.348], [9.35, 0.286, 6.659], [1.405, 5.98, 3.806]], "Mg": [[3.618, 8.324, 0.988], [10.868, 6.656, 9.175], [1.376, 5.377, 0.437], [5.382, 6.455, 8.328]], "N": [[10.709, 1.704, 2.304], [1.786, 9.893, 11.182], [2.911, 1.264, 2.631], [6.423, 4.651, 8.39], [6.246, 10.023, 8.75], [9.06, 7.541, 1.685], [5.107, 2.984, 2.964], [7.308, 9.445, 11.228], [7.969, 2.631, 6.73], [9.244, 5.407, 9.982], [7.171, 7.316, 9.432], [5.341, 0.151, 0.702], [3.519, 5.841, 8.701], [3.991, 9.573, 6.253], [1.127, 8.263, 5.334], [4.299, 8.537, 10.381], [7.745, 10.013, 2.398]], "O": [[9.656, 8.454, 10.708], [8.16, 7.657, 4.426], [5.942, 6.211, 3.567], [1.712, 8.415, 8.408], [10.81, 2.099, 6.35], [3.071, 6.404, 0.239], [1.973, 11.07, 5.096], [0.233, 6.232, 1.798], [9.88, 9.844, 4.732], [2.121, 2.943, 8.5], [0.24, 1.236, 10.267], [8.133, 9.292, 6.755], [8.709, 5.806, 7.115], [9.437, 4.546, 1.711], [0.099, 10.72, 6.814], [3.011, 7.376, 2.729], [10.054, 10.586, 0.942], [5.829, 7.343, 6.653], [2.973, 1.761, 11.008], [10.176, 8.248, 8.205], [0.845, 3.768, 10.971], [11.419, 5.605, 7.515], [5.388, 8.628, 1.782], [0.811, 6.814, 10.511], [6.85, 6.143, 1.038], [3.881, 1.754, 5.372], [8.547, 2.569, 9.474], [6.502, 11.115, 5.636], [3.394, 5.395, 5.132], [2.252, 11.179, 8.23], [5.86, 1.877, 9.007], [9.175, 10.961, 8.984], [5.996, 9.01, 4.311], [5.137, 3.557, 0.296], [1.379, 3.412, 4.903], [2.461, 4.36, 2.37], [8.508, 0.675, 4.174], [7.911, 3.745, 4.028], [8.145, 1.718, 0.955], [0.839, 9.902, 2.591], [10.409, 5.704, 4.115]]}}, "structure_relaxed_by_dft": {"cubic_cell_side_angstrom": 11.416, "positions_angstrom": {"Al": [[9.941, 6.078, 2.408], [6.066, 8.648, 10.146], [8.811, 9.265, 0.851], [6.262, 10.109, 1.209], [7.109, 2.96, 8.188], [7.872, 5.739, 8.72], [1.54, 2.418, 10.083]], "Hf": [[9.084, 0.515, 2.11], [4.299, 1.842, 1.218], [2.098, 9.533, 6.874], [2.736, 7.268, 9.858], [3.11, 2.943, 3.811], [6.007, 9.419, 6.86], [7.02, 7.654, 2.682], [8.46, 6.567, 11.311], [8.462, 8.992, 8.965], [7.833, 9.909, 4.417], [0.417, 9.935, 4.535]], "La": [[0.165, 10.334, 9.39], [1.634, 1.436, 6.623], [7.128, 3.758, 1.74], [4.197, 7.548, 4.812], [3.746, 10.782, 9.985], [0.283, 8.401, 0.904], [7.062, 5.382, 5.563], [4.405, 5.434, 1.876], [4.089, 11.081, 4.268], [1.068, 0.468, 1.264], [9.941, 3.819, 7.674], [2.151, 5.029, 7.059], [10.013, 7.57, 6.061], [10.248, 3.027, 4.176], [7.252, 0.533, 10.173], [6.546, 1.992, 4.914], [4.432, 3.659, 9.527], [10.022, 3.123, 11.19], [9.325, 0.207, 6.721], [1.353, 5.937, 3.853]], "Mg": [[3.639, 8.298, 1.026], [10.897, 6.62, 9.176], [1.385, 5.323, 0.523], [5.406, 6.481, 8.374]], "N": [[10.631, 1.8, 2.226], [1.77, 9.901, 11.197], [2.887, 1.276, 2.644], [6.414, 4.662, 8.367], [6.213, 9.953, 8.781], [9.053, 7.573, 1.746], [5.072, 3.016, 2.951], [7.329, 9.528, 11.188], [7.885, 2.901, 6.522], [9.303, 5.302, 9.85], [7.189, 7.249, 9.541], [5.299, 0.169, 0.73], [3.538, 5.811, 8.706], [4.014, 9.555, 6.258], [1.123, 8.233, 5.341], [4.302, 8.483, 10.422], [7.759, 10.034, 2.374]], "O": [[9.626, 8.335, 10.763], [8.157, 7.742, 4.422], [5.944, 6.219, 3.617], [1.778, 8.401, 8.44], [10.762, 2.014, 6.385], [3.078, 6.356, 0.287], [1.984, 11.034, 5.144], [0.212, 6.218, 1.853], [9.856, 9.873, 4.8], [2.129, 2.962, 8.482], [0.22, 1.26, 10.188], [8.156, 9.209, 6.86], [8.67, 5.878, 7.1], [9.252, 4.883, 1.274], [0.077, 10.657, 6.817], [3.011, 7.379, 2.764], [10.071, 10.554, 0.917], [5.833, 7.334, 6.673], [2.951, 1.76, 10.988], [10.211, 8.249, 8.279], [0.833, 3.76, 10.953], [0.015, 5.639, 7.46], [5.414, 8.645, 1.762], [0.822, 6.79, 10.548], [6.796, 6.173, 1.052], [3.876, 1.754, 5.356], [8.543, 2.476, 9.236], [6.624, 11.109, 5.687], [3.415, 5.303, 5.059], [2.232, 11.162, 8.224], [5.844, 1.878, 8.831], [9.161, 10.899, 9.015], [5.975, 9.046, 4.273], [5.136, 3.539, 0.274], [1.356, 3.398, 4.964], [2.398, 4.36, 2.374], [8.54, 0.734, 4.092], [7.914, 3.715, 3.839], [8.132, 1.694, 0.807], [0.831, 9.953, 2.641], [10.294, 5.563, 4.08]]}}, "run_times": ["melt and quench on the learned potential PET-MAD-S 1.6 (with VASP's single points, to correct its pressure), 6 runs (100 to 102 atoms): 5,078 to 5,524 s each on 4 vCPUs (AMD EPYC).", "r²SCAN+rVV10 relaxation in VASP, 6 runs (100 to 102 atoms): 808 to 2,258 s each on 16 vCPUs (AMD EPYC, Intel Xeon).", "r²SCAN response to a field in VASP, 4 runs (100 to 102 atoms): 1,491 to 4,678 s each on 16 vCPUs (AMD EPYC, Intel Xeon).", "r²SCAN+rVV10 force constants in VASP, 4 runs (100 to 102 atoms): 1,178 to 2,326 s each on 16 vCPUs (AMD EPYC, Intel Xeon).", "r²SCAN+rVV10 elastic constants in VASP, 6 runs (100 to 102 atoms): 1,393 to 5,029 s each on 16 vCPUs (AMD EPYC, Intel Xeon).", "HSE06 levels in VASP, 4 runs (100 to 102 atoms): 278 to 538 s each on 16 vCPUs (AMD EPYC, Intel Xeon).", "r²SCAN optical spectrum in VASP, 4 runs (100 to 102 atoms): 1,055 to 1,469 s each on 16 vCPUs (AMD EPYC, Intel Xeon)."]}